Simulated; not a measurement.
{"formula": "NaAg2SbCl8", "space_group": "P-1", "property": "Bader charges", "method": {"name": "r²SCAN+rVV10, with Bader's analysis of the density", "program": "our DFT code", "known_error": "In our tests on over 100 crystals, our DFT code's and VASP's mean charges of an element differed by 0.01 e in the median, and by about 0.3 e at most, in perchlorates, where our DFT code's match a calculation with all the electrons."}, "notes": ["Sites are numbered by element in the order of the structure's list, and are given only where an element's atoms differ by 0.05 e or more.", "A Bader charge is not an oxidation state: in a salt it's usually smaller, and in an alloy it also counts how the atoms share the space.", "Our own script averages the atoms' charges, and gives any maximum of the density on a bond between two like atoms of a non-metal or metalloid to those atoms.", "The values leave out spin–orbit coupling.", "The remaining notes are on the crystal's structure and ground state.", "r²SCAN+rVV10 puts Cu's and Ag's filled d levels too high, so such a compound's gap is typically 1 to 2 eV too narrow, and can close."], "caution": "The crystal's structure or ground state is in some doubt; see the notes after the results.", "structure": {"cell": {"a": 6.24, "b": 5.956, "c": 8.112, "alpha": 84.84, "beta": 93.96, "gamma": 88.63}, "sites": [["Na", "1a", 0, 0, 0], ["Ag", "2i", 0.439, 0.5971, 0.7813], ["Sb", "1b", 0, 0, 0.5], ["Cl", "2i", 0.136, 0.2507, 0.2828], ["Cl", "2i", 0.1905, 0.1981, 0.708], ["Cl", "2i", 0.3125, 0.7491, 0.492], ["Cl", "2i", 0.3361, 0.7238, 0.0538]], "relaxed_in": "r²SCAN+rVV10", "starting_structure": "a calculated one from the Alexandria database"}, "values": {"mean_charges_e": {"Na": 0.89, "Ag": 0.64, "Sb": 2.25, "Cl": -0.55}, "charges_of_unlike_sites_e": {"Cl1": -0.54, "Cl2": -0.54, "Cl3": -0.49, "Cl4": -0.64}, "mean_basin_volumes_Å3": {"Na": 9.6, "Ag": 20.9, "Sb": 12.9, "Cl": 29.2}}, "ground_state": {"method": "r²SCAN+rVV10", "program": "our DFT code", "energy_above_hull_meV_per_atom": 59, "magnetic_order": "none"}, "notes_on_the_results": {"notes": ["The remaining notes are on the crystal's structure and ground state.", "The crystal's relaxation moved far from the starting structure."]}, "run_times": {"this_property": ["Our DFT code, r²SCAN+rVV10 single point with Bader charges (12 atoms, 144 k-points): 35 s on 16 vCPUs (Intel Xeon)."]}}